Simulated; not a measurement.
{"formula": "V7Ni6", "space_group": "R-3m", "property": "magnetic ground state among collinear orders", "method": {"name": "r²SCAN", "program": "dft", "known_error": "On metals of V to Ni other than oxides and halides in our tests, it told rightly whether a magnet has a net moment or is an antiferromagnet in 82 of 96, made strong magnets' net moments 14% too large on average, and gave moments to 13 of 22 that have no magnetic order. Its competing phases and elements may have used any of our builds. Put on one zero, their energies agreed within 0.13 meV per atom in nine of ten, but about one magnetic run in fifty ended in another state."}, "notes": ["The moments are spins alone, and a site's is that within a sphere whose radius is about 0.4 of its atom's shortest bond.", "A label such as V2 counts that element's sites, in the structure's order.", "Plain r²SCAN's moments in the antiferromagnetic metals that we tested were about right where the measured ones are large, but 1 to 2 μB too high where those are about 2 μB or less. Plain r²SCAN also gives moments, small or large, to many metals that have no magnetic order.", "r²SCAN's large moments on V made several metals' volumes over 5% too large in our tests."], "caution": "Some of these results are doubtful; see the notes after them.", "values": {"magnetic_order": "antiferromagnetic", "kind_of_order_is_decided_in_this_method": true, "net_moment_μB_per_formula_unit": 0.0, "site_moments_μB": {"V2": [1.14, -1.14], "V3": [1.5, -1.5], "V4": [0.1, -0.1], "Ni": [0.2, -0.2]}, "list_of_orders": [{"order": "spins opposed in none of the V2–V2 pairs at 2.70 Å, none of the V3–V3 pairs at 2.83 Å and all of the V2–V3 pairs at 4.53 Å (0.5 to 1.4 μB on V)", "energy_meV_per_magnetic_atom": 0}, {"order": "the ground state's order (spins opposed in all of the V2–V2 pairs at 2.70 Å, all of the V3–V3 pairs at 2.83 Å and all of the V2–V3 pairs at 4.53 Å)", "energy_meV_per_magnetic_atom": 1.4}, {"order": "spins opposed in all of the V2–V2 pairs at 2.70 Å, none of the V3–V3 pairs at 2.83 Å and none of the V2–V3 pairs at 4.53 Å", "energy_meV_per_magnetic_atom": 6.7}]}, "structure": {"cell": {"a": 4.665, "c": 25.034}, "sites": [["V", "3a", 0, 0, 0], ["V", "6c", 0, 0, 0.1639], ["V", "6c", 0, 0, 0.349], ["V", "6c", 0, 0, 0.4541], ["Ni", "18h", 0.1646, 0.8354, 0.7446]], "relaxed_in": "r²SCAN", "starting_structure": "a calculated one from the Open Quantum Materials Database"}, "ground_state": {"method": "r²SCAN", "program": "dft", "energy_above_hull_meV_per_atom": 27}, "notes_on_the_results": {"notes": ["By their coarse meshes of k-points, the list's energies can be several meV off.", "Spins are opposed in all of the V2–V2 pairs at 2.70 Å and in all of the V3–V3 pairs at 2.81 Å. The spins form alternating (012) layers, 1.4 to 2.4 Å apart.", "This is the lowest state found from 52 collinear starts. The list's distances and energies, per magnetic atom, are from rougher runs with fewer k-points, on the structure relaxed from parallel spins. With the two compared states relaxed and with the full k-points, this state lies 4.1 meV per magnetic atom below the state that parallel spins led to. The order that is lowest in the list ends 4.1 meV per magnetic atom above this one. Some spins of a parallel start turned over by themselves, so there is no relaxed parallel state to compare with. The list leaves out further states, from +17.4 up. The atoms that count as magnetic here are 4/7 of the V."]}}